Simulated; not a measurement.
{"formula": "CsRbHfF6", "space_group": "P-31c", "property": "refractive index and optical absorption", "method": {"name": "r²SCAN by independent particles, moved to HSE06's gap, without excitons, local fields, phonons or spin–orbit coupling", "program": "dft", "known_error": "In our tests on 54 crystals with direct gaps over 1.2 eV, it missed the refractive index measured below the gap by 3% on average, while Abbe numbers were about a quarter too high, and absorption near the edge was often only half the measured."}, "notes": ["The onsets rest on HSE06's gap, which is too narrow in such halides, and leave out excitons, which lower a real edge and so take back part of that error. In our tests on five, that gap lay from 1.5 eV under the measured edge of absorption to 0.3 above it.", "The remaining notes are on the crystal's structure and ground state.", "The gap of a halide in r²SCAN is typically 25 to 35% too narrow, by our tests."], "structure": {"cell": {"a": 6.755, "c": 10.501}, "sites": [["Cs", "2b", 0, 0, 0], ["Rb", "2c", "1/3", "2/3", 0.25], ["Hf", "2d", "2/3", "1/3", 0.25], ["F", "12i", 0.0852, 0.4222, 0.6432]], "relaxed_in": "r²SCAN", "starting_structure": "a calculated one from the Alexandria database"}, "values": {"refractive_index_at_long_wavelengths": 1.41, "electronic_permittivity": 1.98, "refractive_index_at_589_nm": 1.41, "refractive_index_at_589_nm_by_polarisation": {"across c": 1.42, "along c": 1.4}, "birefringence_at_long_wavelengths": 0.011, "birefringence_at_589_nm": 0.012, "abbe_number": 88, "onset_of_direct_absorption_at_1_per_μm_eV": 9.0, "onset_above_band_gap_eV": 0.26, "onset_of_direct_absorption_at_10_per_μm_eV": 10.02, "direct_absorption_at_589_nm_per_μm": 0, "efficiency_of_an_ideal_solar_cell_0.5_μm_thick_by_direct_absorption_percent": 0.0}, "ground_state": {"method": "r²SCAN", "program": "dft", "energy_above_hull_meV_per_atom": 41, "magnetic_order": "none"}, "notes_on_the_results": {"notes": ["Every transition is moved up by 1.25 eV, which makes the least direct gap 8.75 eV, as in HSE06. That is also its band gap.", "The transition across r²SCAN's least direct gap, at Γ, is forbidden or nearly so: its Kane energy 2|p|²/m is under 0.01 eV. The first transition at that point whose mean Kane energy is 1 eV or more lies 0.23 eV higher.", "The polarisations' onsets lie close together: their spread, from where one reaches 1 per μm to where all do, is 0.03 eV.", "Up to 16 eV, the mean ε₂, smoothed by 0.1 eV, has peaks of 4.9 at 10.5 eV, 1.5 at 11.0 eV and 3.1 at 15.5 eV."]}, "run_times": {"this_property": ["HSE06 single point with band energies (18 atoms, 18 k-points, bands at 2 k-points): 25 s on 16 vCPUs (Intel Xeon).", "r²SCAN single point with independent-particle optics (18 atoms, 48 k-points, 186 bands, k·p interpolation between the k-points): 1.7 min on 4 vCPUs (Intel Xeon).", "r²SCAN single point with independent-particle optics (18 atoms, 48 k-points, 1 k-point for the optics, 65 empty bands): 18 s on 4 vCPUs (AMD EPYC).", "Together these used 15 vCPU-minutes."]}}